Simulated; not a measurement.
{"material": "monolayer WS₂ on Au(110)", "family": "contacts to monolayer semiconductors", "design": {"channel": "WS2", "contact": "Au", "face": "(110)"}, "system": "monolayer WS₂ on Au(110)", "channel": "WS₂", "contact": "Au", "contact_structure": "fcc", "contact_face": "(110)", "method": "One unstrained sheet on a slab of the contact, relaxed in r²SCAN+rVV10 by our DFT code, with 0.1 eV of Gaussian smearing, from a structure that the learned potential PET-MAD had chosen and relaxed. The Fermi level and the electrostatic potential are from r²SCAN+rVV10 single points in our DFT code. The work of separation is from r²SCAN+rVV10 single points on the whole and its two parts, in our DFT code. The free sheet's HSE06 band edges, from our DFT code, with corrections for spin–orbit coupling and the k-mesh from r²SCAN+rVV10 in VASP 6.6.1 (our patched build), are placed by the electrostatic potential at the sheet's innermost atoms. The values are the cells' weighted mean. The sheet can shift the work function even of this contact's underside, so that is taken from a single point on each bare slab, with the contact's atoms left in place, in r²SCAN+rVV10 in our DFT code. The change in the vacuum level is counted from that bare underside too, so it includes any change that the sheet makes by moving the contact's top atoms.", "check_against_measurements": {"summary": "Against published spectra of 18 monolayers on clean conductors (such as those of Bruix et al.), hole barriers were 0.20 eV off (root mean square, and 0.64 at worst), and the change from one channel to another 0.13 eV off, while three monolayer transistors' electron barriers (Xing et al. and Liu et al.) were 0.16 to 0.63 eV under the calculated ones. The change from one contact to another is much less sure: in those spectra it was 0.23 eV off, no better than predicting no change (0.20), and in devices, mostly of thicker flakes that were calculated as one sheet, it was 0.34 eV off against 0.42, a gain that rests on one laboratory's series, with only 5 of 14 large calculated changes measured at half their size or more. One more measured contact gave no result, as its relaxation didn't settle. A later comparison, with one spectrum each of MoSSe, WSSe, PtTe₂, phosphorene, arsenene and PbI₂ (such as that of Sakano et al.), was worse: their hole barriers were 0.38 eV off (0.73 for phosphorene), and a change of channel 0.41 eV, against 0.73 for predicting none. Beyond those, only the dichalcogenides of Mo and W, PtSe₂, InSe and GaSe were compared. The other properties, the metallic compounds and most of the other contacts weren't.", "properties": {"electron barrier": {"bar": "missed, with an error of 0.23 eV in a change of contact in spectra, against 0.20 for predicting no change, though it met the bar in devices and, over all the spectra, for a change of channel", "least_change_taken_as_resolved": "0.45 eV"}, "hole barrier": {"bar": "missed, with an error of 0.23 eV in a change of contact in spectra, against 0.20 for predicting no change, though it met the bar in devices and, over all the spectra, for a change of channel", "least_change_taken_as_resolved": "0.45 eV"}}, "failed": {"a barrier's change between two contacts, against spectra": "an error in a change of 0.23 eV, against a bar of 0.40 and 0.20 for predicting no change, though it beat that against devices"}}, "limits": "This is an ideal, clean and static contact to an undoped sheet, unlike a metal that is evaporated straight onto one. The free sheet's edges are moved rigidly, which leaves out the contact's screening of the gap and the mixing of their states. Barriers read from transistors can be far lower. Only pure Fe, Co and Ni have spin, and no charge density wave is looked for, though a contact's free top layer can relax into one. A thin slab's work function and the change in its vacuum level swing with its thickness, and the sheet can settle differently on each slab. Here the two slabs' changes are 0.26 eV apart (5.2% of the work function).", "caution": "Some of these results are doubtful; see the notes after them.", "definitions": "The electron barrier is the sheet's conduction edge less the Fermi level, and the hole barrier the Fermi level less its valence edge. The spacing is between the two facing planes of atoms. The work of separation parts the two without letting either relax.", "free_sheet": {"structure": "2H", "lattice_A": [3.17, 3.17], "ionisation_energy_eV": 5.89, "electron_affinity_eV": 3.823}, "values": {"electron_barrier_eV": 0.621, "hole_barrier_eV": 1.445, "work_function_of_slab_underside_eV": 5.04, "vacuum_level_change_on_adding_sheet_eV": -0.57, "rigid_work_of_separation_J_per_m2": 0.687, "spacing_between_outer_planes_A": 2.532}, "cells": [{"contact_thickness": "6 planes", "contact_strains": [0.036, -0.0285], "area_A2": 95.7, "weight": 0.5, "values": {"electron_barrier_eV": 0.489, "hole_barrier_eV": 1.578, "work_function_of_slab_underside_eV": 5.035, "vacuum_level_change_on_adding_sheet_eV": -0.702, "rigid_work_of_separation_J_per_m2": 0.693, "spacing_between_outer_planes_A": 2.51}, "largest_force_eV_per_A": 0.029, "structure_from_learned_potential": {"cell_A": [[-1.585, 8.235, 0.0], [-11.093, -2.745, 0.0], [0.0, 0.0, 26.874]], "symbols": ["W", "S", "S", "W", "S", "S", "W", "S", "S", "W", "S", "S", "W", "S", "S", "W", "S", "S", "W", "S", "S", "W", "S", "S", "W", "S", "S", "W", "S", "S", "W", "S", "S", "Au", "Au", "Au", "Au", "Au", "Au", "Au", "Au", "Au", "Au", "Au", "Au", "Au", "Au", "Au", "Au", "Au", "Au", "Au", "Au", "Au", "Au", "Au", "Au", "Au", "Au", "Au", "Au", "Au", "Au", "Au", "Au", "Au", "Au", "Au", "Au", "Au", "Au", "Au", "Au", "Au", "Au", "Au", "Au", "Au", "Au", "Au", "Au"], "positions_A": [[-18.015, 3.304, 18.309], [-18.014, 5.143, 19.853], [-18.019, 5.115, 16.713], [-19.595, 6.045, 18.278], [-19.591, 7.876, 19.851], [-19.564, 7.894, 16.717], [-14.844, 3.306, 18.3], [-14.849, 5.144, 19.85], [-14.864, 5.127, 16.713], [-16.435, 6.053, 18.283], [-16.42, 7.878, 19.862], [-16.414, 7.908, 16.721], [-18.0, 8.803, 18.306], [-18.01, 10.631, 19.874], [-18.013, 10.627, 16.744], [-11.67, 3.309, 18.283], [-11.682, 5.136, 19.853], [-11.69, 5.141, 16.716], [-13.267, 6.056, 18.29], [-13.252, 7.881, 19.859], [-13.26, 7.895, 16.722], [-14.835, 8.803, 18.303], [-14.835, 10.635, 19.86], [-14.835, 10.625, 16.726], [-8.494, 3.309, 18.29], [-8.508, 5.133, 19.866], [-8.507, 5.139, 16.733], [-10.093, 6.05, 18.302], [-10.086, 7.884, 19.854], [-10.09, 7.868, 16.719], [-11.668, 8.793, 18.287], [-11.667, 10.627, 19.846], [-11.643, 10.622, 16.71], [-0.883, 4.064, 14.158], [0.102, -0.001, 14.152], [-3.64, 3.366, 14.172], [-2.693, -0.657, 14.188], [-6.429, 2.704, 14.206], [-5.485, -1.302, 14.155], [-9.218, 2.04, 14.176], [-8.233, -2.011, 14.13], [-10.893, 3.764, 12.808], [-10.109, -0.343, 12.858], [-2.59, 5.812, 12.848], [-1.771, 1.692, 12.841], [-5.353, 5.142, 12.886], [-4.558, 1.034, 12.826], [-8.108, 4.465, 12.851], [-7.35, 0.373, 12.834], [-8.32, -2.059, 11.299], [-9.112, 2.059, 11.299], [-11.093, -2.745, 11.299], [-11.886, 1.372, 11.299], [-2.773, -0.686, 11.299], [-3.566, 3.431, 11.299], [-5.547, -1.372, 11.299], [-6.339, 2.745, 11.299], [-7.33, 0.343, 9.866], [-8.122, 4.46, 9.866], [-10.103, -0.343, 9.866], [-10.895, 3.774, 9.866], [-1.783, 1.716, 9.866], [-2.575, 5.833, 9.866], [-4.556, 1.029, 9.866], [-5.349, 5.147, 9.866], [-6.339, 2.745, 8.274], [-5.547, -1.372, 8.274], [-9.112, 2.059, 8.274], [-8.32, -2.059, 8.274], [-0.792, 4.117, 8.274], [0.0, 0.0, 8.274], [-3.566, 3.431, 8.274], [-2.773, -0.686, 8.274], [-5.349, 5.147, 7.0], [-4.556, 1.029, 7.0], [-8.122, 4.46, 7.0], [-7.33, 0.343, 7.0], [-10.895, 3.774, 7.0], [-10.103, -0.343, 7.0], [-2.575, 5.833, 7.0], [-1.783, 1.716, 7.0]]}, "structure_after_dft": {"cell_A": [[-1.585, 8.235, 0.0], [-11.093, -2.745, 0.0], [0.0, 0.0, 26.874]], "symbols": ["W", "S", "S", "W", "S", "S", "W", "S", "S", "W", "S", "S", "W", "S", "S", "W", "S", "S", "W", "S", "S", "W", "S", "S", "W", "S", "S", "W", "S", "S", "W", "S", "S", "Au", "Au", "Au", "Au", "Au", "Au", "Au", "Au", "Au", "Au", "Au", "Au", "Au", "Au", "Au", "Au", "Au", "Au", "Au", "Au", "Au", "Au", "Au", "Au", "Au", "Au", "Au", "Au", "Au", "Au", "Au", "Au", "Au", "Au", "Au", "Au", "Au", "Au", "Au", "Au", "Au", "Au", "Au", "Au", "Au", "Au", "Au", "Au"], "positions_A": [[-18.019, 3.297, 18.217], [-18.024, 5.136, 19.767], [-18.028, 5.111, 16.631], [-19.605, 6.043, 18.196], [-19.599, 7.869, 19.772], [-19.572, 7.896, 16.646], [-14.852, 3.3, 18.214], [-14.86, 5.138, 19.768], [-14.877, 5.124, 16.64], [-16.444, 6.051, 18.202], [-16.423, 7.874, 19.78], [-16.423, 7.91, 16.645], [-18.004, 8.8, 18.226], [-18.016, 10.629, 19.789], [-18.015, 10.617, 16.654], [-11.678, 3.302, 18.201], [-11.689, 5.133, 19.765], [-11.705, 5.136, 16.638], [-13.276, 6.053, 18.205], [-13.255, 7.877, 19.775], [-13.269, 7.894, 16.638], [-14.84, 8.801, 18.219], [-14.84, 10.632, 19.778], [-14.841, 10.618, 16.642], [-8.5, 3.304, 18.212], [-8.516, 5.132, 19.778], [-8.512, 5.128, 16.649], [-10.098, 6.046, 18.207], [-10.092, 7.876, 19.766], [-10.097, 7.869, 16.629], [-11.675, 8.79, 18.202], [-11.677, 10.622, 19.765], [-11.65, 10.619, 16.633], [-0.856, 4.089, 14.117], [0.11, 0.001, 14.121], [-3.612, 3.378, 14.138], [-2.691, -0.645, 14.148], [-6.404, 2.709, 14.153], [-5.487, -1.276, 14.134], [-9.193, 2.043, 14.136], [-8.23, -2.01, 14.099], [-10.877, 3.771, 12.83], [-10.102, -0.343, 12.869], [-2.581, 5.821, 12.87], [-1.757, 1.699, 12.87], [-5.348, 5.155, 12.922], [-4.545, 1.044, 12.845], [-8.097, 4.476, 12.874], [-7.345, 0.375, 12.848], [-8.32, -2.059, 11.312], [-9.112, 2.059, 11.312], [-11.093, -2.745, 11.312], [-11.886, 1.372, 11.312], [-2.773, -0.686, 11.312], [-3.566, 3.431, 11.312], [-5.547, -1.372, 11.312], [-6.339, 2.745, 11.312], [-7.33, 0.343, 9.954], [-8.122, 4.46, 9.954], [-10.103, -0.343, 9.954], [-10.895, 3.774, 9.954], [-1.783, 1.716, 9.954], [-2.575, 5.833, 9.954], [-4.556, 1.029, 9.954], [-5.349, 5.147, 9.954], [-6.339, 2.745, 8.376], [-5.547, -1.372, 8.376], [-9.112, 2.059, 8.376], [-8.32, -2.059, 8.376], [-0.792, 4.117, 8.376], [0.0, 0.0, 8.376], [-3.566, 3.431, 8.376], [-2.773, -0.686, 8.376], [-5.349, 5.147, 7.133], [-4.556, 1.029, 7.133], [-8.122, 4.46, 7.133], [-7.33, 0.343, 7.133], [-10.895, 3.774, 7.133], [-10.103, -0.343, 7.133], [-2.575, 5.833, 7.133], [-1.783, 1.716, 7.133]]}}, {"contact_thickness": "7 planes", "contact_strains": [0.036, -0.0285], "area_A2": 95.7, "weight": 0.5, "values": {"electron_barrier_eV": 0.753, "hole_barrier_eV": 1.313, "work_function_of_slab_underside_eV": 5.044, "vacuum_level_change_on_adding_sheet_eV": -0.439, "rigid_work_of_separation_J_per_m2": 0.682, "spacing_between_outer_planes_A": 2.555}, "largest_force_eV_per_A": 0.016, "structure_from_learned_potential": {"cell_A": [[-1.585, 8.235, 0.0], [-11.093, -2.745, 0.0], [0.0, 0.0, 28.317]], "symbols": ["W", "S", "S", "W", "S", "S", "W", "S", "S", "W", "S", "S", "W", "S", "S", "W", "S", "S", "W", "S", "S", "W", "S", "S", "W", "S", "S", "W", "S", "S", "W", "S", "S", "Au", "Au", "Au", "Au", "Au", "Au", "Au", "Au", "Au", "Au", "Au", "Au", "Au", "Au", "Au", "Au", "Au", "Au", "Au", "Au", "Au", "Au", "Au", "Au", "Au", "Au", "Au", "Au", "Au", "Au", "Au", "Au", "Au", "Au", "Au", "Au", "Au", "Au", "Au", "Au", "Au", "Au", "Au", "Au", "Au", "Au", "Au", "Au", "Au", "Au", "Au", "Au", "Au", "Au", "Au", "Au"], "positions_A": [[-18.041, 3.296, 19.751], [-18.039, 5.136, 21.293], [-18.044, 5.106, 18.153], [-19.62, 6.038, 19.719], [-19.617, 7.868, 21.292], [-19.588, 7.887, 18.159], [-14.87, 3.298, 19.742], [-14.876, 5.136, 21.291], [-14.89, 5.118, 18.154], [-16.46, 6.046, 19.723], [-16.445, 7.87, 21.304], [-16.438, 7.903, 18.163], [-18.024, 8.796, 19.749], [-18.036, 10.624, 21.317], [-18.039, 10.619, 18.186], [-11.695, 3.302, 19.724], [-11.708, 5.129, 21.293], [-11.717, 5.134, 18.156], [-13.294, 6.049, 19.731], [-13.277, 7.873, 21.301], [-13.286, 7.888, 18.164], [-14.859, 8.795, 19.746], [-14.859, 10.629, 21.302], [-14.86, 10.617, 18.168], [-8.519, 3.302, 19.732], [-8.534, 5.126, 21.308], [-8.533, 5.131, 18.174], [-10.119, 6.042, 19.743], [-10.11, 7.877, 21.295], [-10.116, 7.861, 18.16], [-11.693, 8.785, 19.728], [-11.693, 10.62, 21.287], [-11.667, 10.614, 18.151], [-0.888, 4.06, 15.613], [0.109, -0.007, 15.609], [-3.645, 3.361, 15.625], [-2.688, -0.656, 15.646], [-6.435, 2.699, 15.655], [-5.483, -1.292, 15.615], [-9.225, 2.039, 15.627], [-8.229, -2.012, 15.588], [-10.893, 3.762, 14.255], [-10.11, -0.347, 14.314], [-2.591, 5.81, 14.302], [-1.77, 1.689, 14.295], [-5.356, 5.145, 14.345], [-4.557, 1.033, 14.274], [-8.109, 4.467, 14.305], [-7.353, 0.369, 14.284], [-8.32, -2.059, 12.777], [-9.112, 2.059, 12.777], [-11.093, -2.745, 12.777], [-11.886, 1.372, 12.777], [-2.773, -0.686, 12.777], [-3.566, 3.431, 12.777], [-5.547, -1.372, 12.777], [-6.339, 2.745, 12.777], [-7.33, 0.343, 11.278], [-8.122, 4.46, 11.278], [-10.103, -0.343, 11.278], [-10.895, 3.774, 11.278], [-1.783, 1.716, 11.278], [-2.575, 5.833, 11.278], [-4.556, 1.029, 11.278], [-5.349, 5.147, 11.278], [-6.339, 2.745, 9.864], [-5.547, -1.372, 9.864], [-9.112, 2.059, 9.864], [-8.32, -2.059, 9.864], [-0.792, 4.117, 9.864], [0.0, 0.0, 9.864], [-3.566, 3.431, 9.864], [-2.773, -0.686, 9.864], [-5.349, 5.147, 8.247], [-4.556, 1.029, 8.247], [-8.122, 4.46, 8.247], [-7.33, 0.343, 8.247], [-10.895, 3.774, 8.247], [-10.103, -0.343, 8.247], [-2.575, 5.833, 8.247], [-1.783, 1.716, 8.247], [-2.773, -0.686, 7.0], [-3.566, 3.431, 7.0], [-5.547, -1.372, 7.0], [-6.339, 2.745, 7.0], [-8.32, -2.059, 7.0], [-9.112, 2.059, 7.0], [-11.093, -2.745, 7.0], [-11.886, 1.372, 7.0]]}, "structure_after_dft": {"cell_A": [[-1.585, 8.235, 0.0], [-11.093, -2.745, 0.0], [0.0, 0.0, 28.317]], "symbols": ["W", "S", "S", "W", "S", "S", "W", "S", "S", "W", "S", "S", "W", "S", "S", "W", "S", "S", "W", "S", "S", "W", "S", "S", "W", "S", "S", "W", "S", "S", "W", "S", "S", "Au", "Au", "Au", "Au", "Au", "Au", "Au", "Au", "Au", "Au", "Au", "Au", "Au", "Au", "Au", "Au", "Au", "Au", "Au", "Au", "Au", "Au", "Au", "Au", "Au", "Au", "Au", "Au", "Au", "Au", "Au", "Au", "Au", "Au", "Au", "Au", "Au", "Au", "Au", "Au", "Au", "Au", "Au", "Au", "Au", "Au", "Au", "Au", "Au", "Au", "Au", "Au", "Au", "Au", "Au", "Au"], "positions_A": [[-18.042, 3.291, 19.713], [-18.047, 5.129, 21.265], [-18.048, 5.11, 18.13], [-19.627, 6.038, 19.695], [-19.62, 7.865, 21.27], [-19.596, 7.888, 18.141], [-14.874, 3.294, 19.713], [-14.882, 5.133, 21.266], [-14.895, 5.12, 18.138], [-16.465, 6.046, 19.702], [-16.446, 7.869, 21.278], [-16.445, 7.9, 18.141], [-18.027, 8.794, 19.721], [-18.039, 10.622, 21.285], [-18.038, 10.613, 18.149], [-11.701, 3.297, 19.703], [-11.711, 5.129, 21.264], [-11.724, 5.129, 18.136], [-13.297, 6.047, 19.704], [-13.278, 7.872, 21.272], [-13.292, 7.887, 18.134], [-14.863, 8.794, 19.716], [-14.864, 10.625, 21.276], [-14.866, 10.614, 18.141], [-8.523, 3.298, 19.71], [-8.538, 5.126, 21.275], [-8.534, 5.123, 18.144], [-10.121, 6.04, 19.704], [-10.114, 7.871, 21.263], [-10.12, 7.866, 18.127], [-11.698, 8.786, 19.7], [-11.698, 10.617, 21.264], [-11.677, 10.616, 18.132], [-0.859, 4.082, 15.571], [0.103, 0.004, 15.574], [-3.619, 3.384, 15.593], [-2.699, -0.651, 15.6], [-6.409, 2.711, 15.6], [-5.492, -1.29, 15.588], [-9.194, 2.034, 15.583], [-8.234, -2.012, 15.556], [-10.883, 3.769, 14.248], [-10.105, -0.346, 14.281], [-2.583, 5.82, 14.287], [-1.766, 1.699, 14.286], [-5.351, 5.153, 14.334], [-4.549, 1.04, 14.265], [-8.104, 4.474, 14.286], [-7.343, 0.368, 14.264], [-8.32, -2.059, 12.762], [-9.112, 2.059, 12.762], [-11.093, -2.745, 12.762], [-11.886, 1.372, 12.762], [-2.773, -0.686, 12.762], [-3.566, 3.431, 12.762], [-5.547, -1.372, 12.762], [-6.339, 2.745, 12.762], [-7.33, 0.343, 11.297], [-8.122, 4.46, 11.297], [-10.103, -0.343, 11.297], [-10.895, 3.774, 11.297], [-1.783, 1.716, 11.297], [-2.575, 5.833, 11.297], [-4.556, 1.029, 11.297], [-5.349, 5.147, 11.297], [-6.339, 2.745, 9.892], [-5.547, -1.372, 9.892], [-9.112, 2.059, 9.892], [-8.32, -2.059, 9.892], [-0.792, 4.117, 9.892], [0.0, 0.0, 9.892], [-3.566, 3.431, 9.892], [-2.773, -0.686, 9.892], [-5.349, 5.147, 8.309], [-4.556, 1.029, 8.309], [-8.122, 4.46, 8.309], [-7.33, 0.343, 8.309], [-10.895, 3.774, 8.309], [-10.103, -0.343, 8.309], [-2.575, 5.833, 8.309], [-1.783, 1.716, 8.309], [-2.773, -0.686, 7.06], [-3.566, 3.431, 7.06], [-5.547, -1.372, 7.06], [-6.339, 2.745, 7.06], [-8.32, -2.059, 7.06], [-9.112, 2.059, 7.06], [-11.093, -2.745, 7.06], [-11.886, 1.372, 7.06]]}}], "notes_on_the_results": {"notes": ["some of the sheet's atoms lie about a bond's length from the contact's, so mixed states may lie in its gap"]}, "run_times": ["starting structure from the learned potential PET-MAD, 2 runs (81 to 89 atoms): 52 to 54 s each on 16 vCPUs (AMD EPYC, Intel Xeon).", "r²SCAN+rVV10 relaxation in our DFT code, 2 runs (81 to 89 atoms): 511 to 728 s each on 16 vCPUs (AMD EPYC, Intel Xeon).", "r²SCAN+rVV10 single point in our DFT code, 2 runs (81 to 89 atoms): 114 to 316 s each on 60 vCPUs (AMD EPYC).", "r²SCAN+rVV10 single points on the whole and its two parts in our DFT code (81 atoms): 215 s on 16 vCPUs (AMD EPYC).", "r²SCAN+rVV10 single points on the whole and its two parts in our DFT code (89 atoms): 297 s on 16 vCPUs (AMD EPYC).", "single point in r²SCAN+rVV10, in our DFT code, 2 runs (48 to 56 atoms): 68 to 164 s each on 16 vCPUs (AMD EPYC, Intel Xeon)."]}